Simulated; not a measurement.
{"formula": "Mg3Ag2Zn9", "space_group": "Immm", "property": "electric field gradients and quadrupole couplings", "method": {"name": "r²SCAN", "program": "dft", "known_error": "In our tests on 74 crystals, 83 quadrupole couplings of various elements lay typically 10% from the measured ones, and within 25% four times in five, though small ones can be far off."}, "notes": ["The gradients are for atoms at rest. Vzz is the tensor's principal value of largest size. A coupling is the size of eQVzz/h, for the isotope's tabulated quadrupole moment Q (Stone, IAEA, INDC(NDS)-0833, 2021). A site's number counts its element's sites in the structure's order."], "caution": "Some of these results are doubtful; see the notes after them.", "values": {"sites": {"Mg1": {"Vzz_1e21_V_per_m2": 1.12, "asymmetry": 0.52, "isotope": "25Mg", "quadrupole_coupling_size_MHz": 5.39, "highest_NQR_line_MHz": 1.54}, "Mg2": {"Vzz_1e21_V_per_m2": 0.09, "asymmetry": 0.37, "isotope": "25Mg", "quadrupole_coupling_size_MHz": 0.433, "highest_NQR_line_MHz": 0.126}, "Ag": {"Vzz_1e21_V_per_m2": 5.25, "asymmetry": 0.18}, "Zn1": {"Vzz_1e21_V_per_m2": 4.14, "asymmetry": 0.66, "Vzz_axis": "along c", "isotope": "67Zn", "quadrupole_coupling_size_MHz": 12.2, "highest_NQR_line_MHz": 3.42}, "Zn2": {"Vzz_1e21_V_per_m2": 3.73, "asymmetry": 0.8, "Vzz_axis": "at 73° to its shortest bond (to Zn)", "isotope": "67Zn", "quadrupole_coupling_size_MHz": 11.0, "highest_NQR_line_MHz": 3.01}, "Zn3": {"Vzz_1e21_V_per_m2": 2.35, "asymmetry": 0.79, "Vzz_axis": "at 39° to its shortest bond (to Zn)", "isotope": "67Zn", "quadrupole_coupling_size_MHz": 6.93, "highest_NQR_line_MHz": 1.9}}}, "structure": {"cell": {"a": 4.308, "b": 8.635, "c": 12.636}, "sites": [["Mg", "2a", 0, 0, 0], ["Mg", "4i", 0, 0, 0.3005], ["Ag", "4h", 0, 0.1919, 0.5], ["Zn", "2d", 0.5, 0, 0.5], ["Zn", "8l", 0, 0.27, 0.1263], ["Zn", "8l", 0, 0.3554, 0.3198]], "relaxed_in": "r²SCAN", "starting_structure": "a calculated one from the Alexandria database"}, "ground_state": {"method": "r²SCAN", "program": "dft", "energy_above_hull_meV_per_atom": 92, "magnetic_order": "none"}, "notes_on_the_results": {"notes": ["At Zn3, a coarser mesh of k-points changes the gradient by 6%.", "At Mg1, Mg2 and Ag, a coarser mesh of k-points may change the gradient by up to a quarter, or by 0.04 × 10²¹ V/m² where it is small."]}, "run_times": {"this_property": ["r²SCAN single point with electric field gradients, 2 runs (14 atoms): 21 s (400 k-points) and 35 s (864 k-points) on 16 vCPUs (Intel Xeon)."]}}